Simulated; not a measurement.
{"formula": "C7H11NOS", "space_group": "P-1", "property": "Bader charges", "method": {"name": "r²SCAN+rVV10, with Bader's analysis of the density", "program": "our DFT code", "known_error": "In our tests on over 100 crystals, our DFT code's and VASP's mean charges of an element differed by 0.01 e in the median, and by about 0.3 e at most, in perchlorates, where our DFT code's match a calculation with all the electrons."}, "notes": ["Sites are numbered by element in the order of the structure's list, and are given only where an element's atoms differ by 0.05 e or more.", "A Bader charge is not an oxidation state: in a salt it's usually smaller, and in an alloy it also counts how the atoms share the space.", "Our own script averages the atoms' charges, and gives any maximum of the density on a bond between two like atoms of a non-metal or metalloid to those atoms.", "The remaining notes are on the crystal's structure and ground state.", "In a crystal of molecules, the gap in r²SCAN+rVV10 was typically 35 to 45% narrower than by G₀W₀ in our tests."], "structure": {"cell": {"a": 5.44, "b": 6.192, "c": 10.877, "alpha": 102.76, "beta": 90.19, "gamma": 100.42}, "sites": [["C", "2i", 0.0387, 0.3434, 0.1602], ["C", "2i", 0.0622, 0.0467, 0.8138], ["C", "2i", 0.1287, 0.2528, 0.3722], ["C", "2i", 0.1309, 0.1788, 0.2281], ["C", "2i", 0.1862, 0.1093, 0.6963], ["C", "2i", 0.1995, 0.7838, 0.9119], ["C", "2i", 0.4397, 0.2629, 0.7212], ["H", "2i", -0.0248, 0.1862, 0.8626], ["H", "2i", -0.002, 0.4921, 0.2261], ["H", "2i", 0.0563, 0.1872, 0.6509], ["H", "2i", 0.171, 0.4042, 0.0944], ["H", "2i", 0.1842, 0.4346, 0.4064], ["H", "2i", 0.2504, 0.1693, 0.4184], ["H", "2i", 0.319, 0.1554, 0.2006], ["H", "2i", 0.3904, 0.114, 0.9431], ["H", "2i", 0.422, 0.8199, 0.2443], ["H", "2i", 0.4276, 0.4144, 0.7931], ["H", "2i", 0.4941, 0.6877, 0.3648], ["O", "2i", 0.3357, 0.704, 0.9746], ["N", "2i", 0.2382, 0.9974, 0.8992], ["S", "2i", 0.1914, 0.8387, 0.5882]], "relaxed_in": "r²SCAN+rVV10", "starting_structure": "a measured one from the Crystallography Open Database"}, "values": {"mean_charges_e": {"C": 0.25, "H": 0.09, "O": -1.27, "N": -1.34, "S": -0.08}, "charges_of_unlike_sites_e": {"C1": -0.03, "C2": 0.39, "C3": -0.1, "C4": 0.03, "C5": -0.06, "C6": 1.52, "C7": -0.02, "H1": 0.05, "H2": 0.03, "H3": 0.04, "H4": 0.09, "H5": 0.05, "H6": 0.05, "H7": 0.04, "H8": 0.52, "H9": 0.02, "H10": 0.06, "H11": 0.02}, "mean_basin_volumes_Å3": {"C": 7.7, "H": 5.8, "O": 17.4, "N": 12.7, "S": 27.1}}, "ground_state": {"method": "r²SCAN+rVV10", "program": "our DFT code", "energy_above_hull_meV_per_atom": 103, "magnetic_order": "none"}, "notes_on_the_results": {"notes": ["The remaining notes are on the crystal's structure and ground state.", "Its volume ends 7% smaller than in the measured structure from which it began. The calculation leaves out thermal and zero-point expansion."]}, "run_times": {"this_property": ["Our DFT code, r²SCAN+rVV10 single point with Bader charges (42 atoms, 120 k-points): 19 s on 16 vCPUs (AMD EPYC)."]}}